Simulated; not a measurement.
{"film": "amorphous Ga₂O₃", "defect": "one added H", "method": "Plane-wave PAW DFT in VASP 6.6.1, with the potentials In_d, Ga_d_GW, Zn, O and H, at 450 eV, in a periodic amorphous cell of about 72 metal atoms, made self-consistent at the one k-point (¼, ¼, ¼). Each run begins with a rough one in PBEsol, which in a charged cell gives a BRMIX warning, as it starts from neutral atoms. Every run is a single point at a structure that r²SCAN relaxed in our DFT code, in a cell that a learned potential had quenched. A defect's structure is a minimum from a search about one site. It needn't be the lowest there, nor its charge the stable one. The cell has one defect for about 100 O, and a uniform background cancels any charge. Its O are matched to the perfect film's by the least movement, which also names any vacant site, and a distance from the defect is from the nearest of that site and its H. r²SCAN and LAK are meta-GGAs, and HSE06 is a screened hybrid. A quadrupole coupling, as NMR sees it, is C_Q = eQV_zz/h, where V_zz is the largest principal value in size of the electric field gradient at the nucleus, with the atoms at rest and no spin. η is that tensor's asymmetry, from 0 to 1, and near 1 the sign of C_Q means little. Q is 2.85783 for ²H, −25.58 for ¹⁷O, 772 for ¹¹⁵In, 107 for ⁷¹Ga and 122 for ⁶⁷Zn, in mb (Pyykkö, Mol. Phys. 116, 1328, 2018), the last good to 8%. The cores are frozen, so their polarisation is left out. The atoms described are any H, any hydroxyl's O, the nearest metal to any H on metal and, where electrons are trapped, the nearby metal or pair of metals whose spheres gain most s electrons in r²SCAN. Beside an H, those must also match the metals that hold the electrons in our DFT code. If that leaves no O or no metal, the most changed one is added, which is that within 4 Å whose 1s level the defect moves most, up or down. In, Ga and Zn count as bonded to O within 2.65, 2.35 and 2.5 Å, and to H within 2.45, 2.2 and 2.25, and H to O within 1.3.", "film's_making": "The film is modelled by 8 cubic, periodic and stoichiometric cells of 180 atoms, with no surface and no hydrogen of their own. A learned potential cooled each from a melt, at 10 K/ps from 1,900 to 700 K, at no pressure. r²SCAN relaxed the cells to zero pressure, though a cube keeps a shear stress of about 1 GPa, and aged them: it put a vacancy (neutral, and +2) or a proton at each O, or a hydride beside each metal atom, relaxed, undid that and relaxed again, and kept any form that was over 0.04 eV lower with no O–O or metal–metal bond. A wider search can still find lower ones. A sputtered or ALD film isn't made so, and its structure may differ.", "known_errors": "Against PySCF's r²SCAN with all electrons in 11 small molecules, the gradients at In, Ga and Zn were on average 10 to 12% too small with the usual potentials, and 2 to 4% with semicore ones, which free the next s and p shells. With either they were about 4% too small at O, and 3% too large at H. In four cells of amorphous InGaZnO₄, semicore potentials raised In's by 10%, Ga's by 9% and Zn's by 4%. No value here is corrected for that. In five defects' cells with the usual potentials, a cutoff of 600 eV or four k-points moved an element's in r²SCAN by under 1% on average. No larger cell was tried, and no second code has repeated a film.", "lab_check": "Against seven measured couplings of Zn, Ga and O in crystalline oxides and hydroxides, r²SCAN's median miss was 20%, which misses our bar of 15%, LAK's 20% and HSE06's 18%. r²SCAN's were 20 to 26% too small at three Ga, 43% at the one Zn, and up to 17% too large at three O. With semicore potentials, which we tried afterwards, its median miss was 18%. We found none at In or H, or in a film.", "series": "Quadrupole couplings: added H atoms in amorphous Ga₂O₃", "cell": {"name": "cell 8, site 121", "atoms_with_no_defect": "Ga72 O108", "side_Å": 12.96, "film's_density_g/cm³": 5.26}, "charge": "+1", "hydrogen_is": "a hydroxyl", "atoms_within_4_Å_of_the_defect_or_described_below,_by_their_numbers_in_this_cell,_xyz_in_Å": "H 180: 0.00 0.00 0.00; O 154: -0.32 0.92 -0.14; O 87: 0.10 -1.80 0.47; Ga 45: -1.91 0.87 -1.30; O 89: 1.50 -0.19 -1.95; Ga 66: 0.89 2.34 0.05; O 148: -1.24 -0.15 2.28; Ga 17: 0.12 -1.40 2.28; O 121: -0.84 -0.02 -2.72; Ga 34: 0.33 -1.64 -2.39; Ga 54: -2.75 -0.55 1.26; O 115: 2.91 -1.09 0.24; Ga 60: 1.78 -2.56 0.13; O 86: -3.09 -0.29 -0.51; O 111: 1.64 -0.39 2.73; Ga 47: 0.61 1.27 -2.90; O 80: -1.08 -2.67 -1.77; O 117: 0.97 2.76 -1.77; Ga 41: -1.31 -3.24 0.01; Ga 65: 3.29 -0.01 -1.28; O 118: 2.74 2.26 0.21; O 113: -0.05 3.42 1.15; O 159: -2.41 2.67 -0.74; O 142: -2.30 -2.54 1.35; O 76: 1.63 -3.10 -1.60", "nuclei": [{"nucleus": "²H of atom 180", "is": "a hydroxyl's H", "neighbours_(and_how_many_O_each_metal_has)": "nearest O at 0.982 and 1.86 Å; its O has Ga at 1.88 Å (4 O), Ga at 1.96 Å (5 O)", "C_Q_MHz": {"r²SCAN": 0.238, "LAK": 0.236, "HSE06": 0.239}, "η": {"r²SCAN": 0.12, "LAK": 0.12, "HSE06": 0.12}}, {"nucleus": "¹⁷O of atom 154", "is": "a hydroxyl's O", "neighbours_(and_how_many_O_each_metal_has)": "Ga at 1.88 Å (4 O), Ga at 1.96 Å (5 O); H at 0.982 Å", "from_the_defect_Å": 0.98, "in_the_perfect_film": "Ga at 1.81 Å (4 O), Ga at 1.82 Å (5 O), Ga at 2.09 Å (6 O)", "moved_from_there_Å": 0.68, "in_the_perfect_film_in_r²SCAN": {"C_Q_MHz": -5.49, "η": 0.6}, "C_Q_MHz": {"r²SCAN": 8.16, "LAK": 8.03, "HSE06": 8.21}, "η": {"r²SCAN": 0.37, "LAK": 0.43, "HSE06": 0.38}}, {"nucleus": "⁷¹Ga of atom 47", "is": "the most changed metal within 4 Å", "neighbours": "O at 1.90, 1.90, 1.95, 1.95 and 1.96 Å; nearest metal Ga at 2.97 Å", "from_the_defect_Å": 3.22, "in_the_perfect_film": "O at 1.95, 1.97, 1.98, 1.99, 2.00 and 2.09 Å; nearest metal Ga at 2.87 Å", "moved_from_there_Å": 0.22, "in_the_perfect_film_in_r²SCAN": {"C_Q_MHz": -7.2, "η": 0.87}, "C_Q_MHz": {"r²SCAN": -6.5, "LAK": -6.4, "HSE06": -6.6}, "η": {"r²SCAN": 0.48, "LAK": 0.5, "HSE06": 0.48}}], "other_atoms_within_4_Å": {"columns": "the atom (and its neighbours), its distance from the defect in Å, C_Q in MHz in the perfect film in r²SCAN, the same here in r²SCAN, LAK and HSE06, and η here in r²SCAN", "rows": ["O 87 (Ga3) 1.86 4.29 -2.58 -2.44 -2.67 0.95", "Ga 45 (5 O) 2.46 -26.2 7.2 7.1 7.5 0.64", "O 89 (Ga3) 2.47 6.13 5.76 5.47 5.88 0.52", "Ga 66 (4 O) 2.50 31.2 20.5 20.4 21.2 0.89", "O 148 (Ga3) 2.59 4.75 5.27 4.94 5.43 0.25", "Ga 17 (4 O) 2.68 -16.0 -18.7 -18.8 -19.3 0.14", "O 121 (Ga4) 2.84 -2.22 -1.20 -1.19 -1.22 0.57", "Ga 34 (5 O) 2.91 -18.8 -20.6 -20.9 -21.4 0.03", "Ga 54 (5 O) 3.07 21.7 20.7 21.1 21.4 0.83", "O 115 (Ga3) 3.12 5.98 5.87 5.53 6.04 0.14", "Ga 60 (4 O) 3.12 -13.7 -16.3 -16.4 -17.2 0.56", "O 86 (Ga3) 3.15 5.59 5.49 5.13 5.68 0.41", "O 111 (Ga3) 3.21 6.50 6.29 5.85 6.53 0.30", "O 80 (Ga3) 3.39 5.70 5.69 5.31 5.88 0.43", "O 117 (Ga3, was Ga4) 3.42 2.94 5.52 5.22 5.68 0.34", "Ga 41 (5 O) 3.49 -15.3 19.1 19.4 19.7 0.99", "Ga 65 (5 O) 3.53 27.9 26.1 26.5 26.7 0.04", "O 118 (Ga3) 3.56 3.58 4.03 3.82 4.19 0.74", "O 113 (Ga3) 3.61 6.17 6.39 5.98 6.59 0.32", "O 159 (Ga3) 3.67 5.45 5.77 5.37 6.00 0.35", "O 142 (Ga3) 3.68 4.90 4.70 4.38 4.86 0.73", "O 76 (Ga3) 3.85 6.20 6.42 6.10 6.55 0.38"]}, "run_times": ["r²SCAN ground state, with core levels and field gradients, in VASP, 2 runs (180 to 181 atoms): 736 to 1,081 s each on 16 vCPUs (AMD EPYC).", "LAK ground state, with core levels and field gradients, in VASP (181 atoms): 1,741 s on 16 vCPUs (AMD EPYC).", "HSE06 ground state, with core levels and field gradients, in VASP (181 atoms): 3,925 s on 16 vCPUs (AMD EPYC)."]}